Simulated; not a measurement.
{"material": "amorphous Al₀.₉Sc₀.₁O₁.₅ on 4H-SiC", "family": "amorphous insulators on GaN and silicon carbide", "design": {"channel": "4H-SiC", "host": "Al", "guest": "Sc", "share": 0.1, "nitrogen": 0}, "what": "one periodic stack of amorphous Al₀.₉Sc₀.₁O₁.₅ and 4H-SiC(0001), with two interfaces", "formula": "Al41Sc5C120H24O81Si120", "method": "Quenched from the melt with the learned potential PET-MAD, and partly relaxed in r²SCAN with the channel's inner planes held. The barriers use this stack's line-up, HSE06 edges for the channel, and dielectric-dependent PBE0 edges for the vibrating glass. The channel is two mirrored halves, whose backs are capped with hydrogen and face each other across a gap.", "check_against_measurements": {"summary": "Barriers for holes were compared with 18 photoemission values from three groups, mostly of simple oxides on GaN. A change of insulator within one group's values was 0.63 eV off, against 1.03 eV for predicting no change, but among the metal oxides alone it was hardly better than predicting no change. Barriers for electrons failed the same check (1.6 eV off, no better than no change), and oxynitrides, the interface's own dipole and the other properties are unchecked.", "properties": {"barrier for holes": {"bar": "missed, with an error in a change of 0.63 eV, where 0.5 was allowed and predicting no change gives 1.03", "least_change_taken_as_resolved": "0.65 eV"}}, "failed": {"barrier for electrons": "an error in a change of 1.63 eV, against a bar of 0.50 and 1.60 for predicting no change"}}, "known_limit": "Against 12 measured cases on GaN and SiC, ten of this method's conduction edges were within about 0.8 eV, as often high as low. MgO's was about 3 eV too low, and that of an oxide of Al and Ti 1.5 eV too high. So a change in the barrier for electrons between insulators was no better than predicting none.", "caveats": ["By our own rule, a cell is partly crystallised if its cations' strongest Bragg peak is over half a perfect crystal's. Glassy ones have 0.15 to 0.4 of it, and some lie between.", "The hybrid's gaps of these glasses can miss those of real films by about 2 eV either way. Silica's is 9.9 eV against a measured 8.9 (Afanas'ev and Stesmans, 2000), and MgO's barriers on GaN are 2.3 eV for holes and 0.1 for electrons, against a measured 1.2 and 2.8 (Supardan and colleagues, 2019)."], "against_photoemission": "This very pair wasn't compared. In the check's Al₂O₃ on 4H-SiC, the insulator's conduction edge over the channel's valence edge is 0.82 eV below one group's measured value, and the barrier for holes is 0.71 eV above one group's measured value. This design may miss by another amount.", "quench_ps": 13.8, "partly_crystallised": false, "strongest_bragg_peak_of_the_cations": 0.325, "barriers_ev": {"electrons": 1.092, "holes": 2.77}, "r2scan_gap_at_one_k_point_ev": 2.376, "largest_force_left_ev_angstrom": 0.117, "structure_from_learned_potential": {"lattice_angstrom": [[9.228, 5.328, 0.0], [-9.228, 5.328, 0.0], [0.0, 0.0, 46.971]], "sites_fractional": [["Si", 0.9976, 0.496, 0.5821], ["Si", 0.1604, 0.8311, 0.5856], ["Si", 0.9982, 0.9979, 0.5827], ["Si", 0.1679, 0.3282, 0.584], ["Si", 0.3274, 0.6633, 0.5851], ["Si", 0.3352, 0.1668, 0.5832], ["Si", 0.5059, 0.5058, 0.5839], ["Si", 0.6635, 0.8355, 0.5843], ["Si", 0.4952, 0.9975, 0.5829], ["Si", 0.6699, 0.3362, 0.5818], ["Si", 0.8344, 0.671, 0.5836], ["Si", 0.8296, 0.1646, 0.582], ["C", 0.1643, 0.6662, 0.571], ["C", 0.3285, 0.9965, 0.5706], ["C", 0.1663, 0.1644, 0.57], ["C", 0.3334, 0.4987, 0.5716], ["C", 0.495, 0.8293, 0.5705], ["C", 0.502, 0.3369, 0.5702], ["C", 0.6679, 0.6707, 0.5703], ["C", 0.8313, 0.9992, 0.5701], ["C", 0.6642, 0.166, 0.5691], ["C", 0.8349, 0.5037, 0.5695], ["C", 0.9994, 0.8337, 0.5699], ["C", 0.0008, 0.3299, 0.5702], ["Si", 0.1667, 0.6673, 0.5303], ["Si", 0.3319, 0.9989, 0.5302], ["Si", 0.1665, 0.1663, 0.5298], ["Si", 0.3334, 0.4999, 0.5304], ["Si", 0.4987, 0.832, 0.5302], ["Si", 0.5003, 0.3342, 0.5299], ["Si", 0.6668, 0.6676, 0.53], ["Si", 0.8327, 0.9995, 0.5297], ["Si", 0.6659, 0.1664, 0.5294], ["Si", 0.8337, 0.5012, 0.5296], ["Si", 0.0002, 0.8334, 0.5298], ["Si", 0.0004, 0.3326, 0.5297], ["C", 0.1667, 0.5, 0.5165], ["C", 0.3333, 0.8333, 0.5165], ["C", 0.1667, 1.0, 0.5165], ["C", 0.3333, 0.3333, 0.5165], ["C", 0.5, 0.6667, 0.5165], ["C", 0.5, 0.1667, 0.5165], ["C", 0.6667, 0.5, 0.5165], ["C", 0.8333, 0.8333, 0.5165], ["C", 0.6667, 1.0, 0.5165], ["C", 0.8333, 0.3333, 0.5165], ["C", 0.0, 0.6667, 0.5165], ["C", 0.0, 0.1667, 0.5165], ["Si", 0.1667, 0.5, 0.4762], ["Si", 0.3333, 0.8333, 0.4762], ["Si", 0.1667, 1.0, 0.4762], ["Si", 0.3333, 0.3333, 0.4762], ["Si", 0.5, 0.6667, 0.4762], ["Si", 0.5, 0.1667, 0.4762], ["Si", 0.6667, 0.5, 0.4762], ["Si", 0.8333, 0.8333, 0.4762], ["Si", 0.6667, 1.0, 0.4762], ["Si", 0.8333, 0.3333, 0.4762], ["Si", 0.0, 0.6667, 0.4762], ["Si", 0.0, 0.1667, 0.4762], ["C", 0.1667, 0.6667, 0.4628], ["C", 0.3333, 0.0, 0.4628], ["C", 0.1667, 0.1667, 0.4628], ["C", 0.3333, 0.5, 0.4628], ["C", 0.5, 0.8333, 0.4628], ["C", 0.5, 0.3333, 0.4628], ["C", 0.6667, 0.6667, 0.4628], ["C", 0.8333, 0.0, 0.4628], ["C", 0.6667, 0.1667, 0.4628], ["C", 0.8333, 0.5, 0.4628], ["C", 0.0, 0.8333, 0.4628], ["C", 0.0, 0.3333, 0.4628], ["Si", 0.1667, 0.6667, 0.4226], ["Si", 0.3333, 0.0, 0.4226], ["Si", 0.1667, 0.1667, 0.4226], ["Si", 0.3333, 0.5, 0.4226], ["Si", 0.5, 0.8333, 0.4226], ["Si", 0.5, 0.3333, 0.4226], ["Si", 0.6667, 0.6667, 0.4226], ["Si", 0.8333, 0.0, 0.4226], ["Si", 0.6667, 0.1667, 0.4226], ["Si", 0.8333, 0.5, 0.4226], ["Si", 0.0, 0.8333, 0.4226], ["Si", 0.0, 0.3333, 0.4226], ["C", 1.0, 0.5, 0.4093], ["C", 0.1667, 0.8333, 0.4093], ["C", 0.0, 0.0, 0.4093], ["C", 0.1667, 0.3333, 0.4093], ["C", 0.3333, 0.6667, 0.4093], ["C", 0.3333, 0.1667, 0.4093], ["C", 0.5, 0.5, 0.4093], ["C", 0.6667, 0.8333, 0.4093], ["C", 0.5, 1.0, 0.4093], ["C", 0.6667, 0.3333, 0.4093], ["C", 0.8333, 0.6667, 0.4093], ["C", 0.8333, 0.1667, 0.4093], ["Si", 1.0, 0.5, 0.369], ["Si", 0.1667, 0.8333, 0.369], ["Si", 0.0, 0.0, 0.369], ["Si", 0.1667, 0.3333, 0.369], ["Si", 0.3333, 0.6667, 0.369], ["Si", 0.3333, 0.1667, 0.369], ["Si", 0.5, 0.5, 0.369], ["Si", 0.6667, 0.8333, 0.369], ["Si", 0.5, 1.0, 0.369], ["Si", 0.6667, 0.3333, 0.369], ["Si", 0.8333, 0.6667, 0.369], ["Si", 0.8333, 0.1667, 0.369], ["C", 0.1667, 0.6667, 0.3556], ["C", 0.3333, 0.0, 0.3556], ["C", 0.1667, 0.1667, 0.3556], ["C", 0.3333, 0.5, 0.3556], ["C", 0.5, 0.8333, 0.3556], ["C", 0.5, 0.3333, 0.3556], ["C", 0.6667, 0.6667, 0.3556], ["C", 0.8333, 0.0, 0.3556], ["C", 0.6667, 0.1667, 0.3556], ["C", 0.8333, 0.5, 0.3556], ["C", 0.0, 0.8333, 0.3556], ["C", 0.0, 0.3333, 0.3556], ["H", 0.1667, 0.6667, 0.3328], ["H", 0.3333, 0.0, 0.3328], ["H", 0.1667, 0.1667, 0.3328], ["H", 0.3333, 0.5, 0.3328], ["H", 0.5, 0.8333, 0.3328], ["H", 0.5, 0.3333, 0.3328], ["H", 0.6667, 0.6667, 0.3328], ["H", 0.8333, 0.0, 0.3328], ["H", 0.6667, 0.1667, 0.3328], ["H", 0.8333, 0.5, 0.3328], ["H", 0.0, 0.8333, 0.3328], ["H", 0.0, 0.3333, 0.3328], ["Si", 0.0022, 0.5025, 0.0003], ["Si", 0.1639, 0.8354, 0.0004], ["Si", 0.9968, 0.0043, 0.9989], ["Si", 0.1674, 0.337, 0.001], ["Si", 0.3283, 0.6674, 0.0002], ["Si", 0.3309, 0.1667, 0.999], ["Si", 0.501, 0.5058, 0.0039], ["Si", 0.6636, 0.8329, 0.9989], ["Si", 0.4916, 0.0016, 0.996], ["Si", 0.6647, 0.3358, 0.9998], ["Si", 0.8316, 0.6681, 0.9989], ["Si", 0.8356, 0.1763, 0.9983], ["C", 0.1651, 0.6698, 0.0136], ["C", 0.3306, 0.0013, 0.013], ["C", 0.166, 0.1676, 0.0132], ["C", 0.332, 0.5041, 0.0146], ["C", 0.4975, 0.8362, 0.0114], ["C", 0.4977, 0.3339, 0.0134], ["C", 0.6696, 0.6723, 0.0144], ["C", 0.8292, 0.0035, 0.0118], ["C", 0.6633, 0.1666, 0.0111], ["C", 0.8332, 0.5016, 0.0128], ["C", 0.9975, 0.8362, 0.0123], ["C", 0.9997, 0.3365, 0.0141], ["Si", 0.1665, 0.6671, 0.0538], ["Si", 0.3331, 0.0003, 0.0533], ["Si", 0.1666, 0.1663, 0.0534], ["Si", 0.3326, 0.5008, 0.0543], ["Si", 0.4998, 0.8345, 0.0527], ["Si", 0.4994, 0.3326, 0.0537], ["Si", 0.6681, 0.6686, 0.054], ["Si", 0.8323, 0.0007, 0.0528], ["Si", 0.6659, 0.166, 0.0526], ["Si", 0.8333, 0.5002, 0.0533], ["Si", 0.9995, 0.8341, 0.0531], ["Si", 0.9995, 0.3336, 0.0538], ["C", 0.1667, 0.5, 0.0669], ["C", 0.3333, 0.8333, 0.0669], ["C", 0.1667, 1.0, 0.0669], ["C", 0.3333, 0.3333, 0.0669], ["C", 0.5, 0.6667, 0.0669], ["C", 0.5, 0.1667, 0.0669], ["C", 0.6667, 0.5, 0.0669], ["C", 0.8333, 0.8333, 0.0669], ["C", 0.6667, 1.0, 0.0669], ["C", 0.8333, 0.3333, 0.0669], ["C", 0.0, 0.6667, 0.0669], ["C", 0.0, 0.1667, 0.0669], ["Si", 0.1667, 0.5, 0.1072], ["Si", 0.3333, 0.8333, 0.1072], ["Si", 0.1667, 1.0, 0.1072], ["Si", 0.3333, 0.3333, 0.1072], ["Si", 0.5, 0.6667, 0.1072], ["Si", 0.5, 0.1667, 0.1072], ["Si", 0.6667, 0.5, 0.1072], ["Si", 0.8333, 0.8333, 0.1072], ["Si", 0.6667, 1.0, 0.1072], ["Si", 0.8333, 0.3333, 0.1072], ["Si", 0.0, 0.6667, 0.1072], ["Si", 0.0, 0.1667, 0.1072], ["C", 0.1667, 0.6667, 0.1206], ["C", 0.3333, 0.0, 0.1206], ["C", 0.1667, 0.1667, 0.1206], ["C", 0.3333, 0.5, 0.1206], ["C", 0.5, 0.8333, 0.1206], ["C", 0.5, 0.3333, 0.1206], ["C", 0.6667, 0.6667, 0.1206], ["C", 0.8333, 0.0, 0.1206], ["C", 0.6667, 0.1667, 0.1206], ["C", 0.8333, 0.5, 0.1206], ["C", 0.0, 0.8333, 0.1206], ["C", 0.0, 0.3333, 0.1206], ["Si", 0.1667, 0.6667, 0.1608], ["Si", 0.3333, 0.0, 0.1608], ["Si", 0.1667, 0.1667, 0.1608], ["Si", 0.3333, 0.5, 0.1608], ["Si", 0.5, 0.8333, 0.1608], ["Si", 0.5, 0.3333, 0.1608], ["Si", 0.6667, 0.6667, 0.1608], ["Si", 0.8333, 0.0, 0.1608], ["Si", 0.6667, 0.1667, 0.1608], ["Si", 0.8333, 0.5, 0.1608], ["Si", 0.0, 0.8333, 0.1608], ["Si", 0.0, 0.3333, 0.1608], ["C", 1.0, 0.5, 0.1741], ["C", 0.1667, 0.8333, 0.1741], ["C", 0.0, 0.0, 0.1741], ["C", 0.1667, 0.3333, 0.1741], ["C", 0.3333, 0.6667, 0.1741], ["C", 0.3333, 0.1667, 0.1741], ["C", 0.5, 0.5, 0.1741], ["C", 0.6667, 0.8333, 0.1741], ["C", 0.5, 1.0, 0.1741], ["C", 0.6667, 0.3333, 0.1741], ["C", 0.8333, 0.6667, 0.1741], ["C", 0.8333, 0.1667, 0.1741], ["Si", 1.0, 0.5, 0.2144], ["Si", 0.1667, 0.8333, 0.2144], ["Si", 0.0, 0.0, 0.2144], ["Si", 0.1667, 0.3333, 0.2144], ["Si", 0.3333, 0.6667, 0.2144], ["Si", 0.3333, 0.1667, 0.2144], ["Si", 0.5, 0.5, 0.2144], ["Si", 0.6667, 0.8333, 0.2144], ["Si", 0.5, 1.0, 0.2144], ["Si", 0.6667, 0.3333, 0.2144], ["Si", 0.8333, 0.6667, 0.2144], ["Si", 0.8333, 0.1667, 0.2144], ["C", 0.1667, 0.6667, 0.2278], ["C", 0.3333, 0.0, 0.2278], ["C", 0.1667, 0.1667, 0.2278], ["C", 0.3333, 0.5, 0.2278], ["C", 0.5, 0.8333, 0.2278], ["C", 0.5, 0.3333, 0.2278], ["C", 0.6667, 0.6667, 0.2278], ["C", 0.8333, 0.0, 0.2278], ["C", 0.6667, 0.1667, 0.2278], ["C", 0.8333, 0.5, 0.2278], ["C", 0.0, 0.8333, 0.2278], ["C", 0.0, 0.3333, 0.2278], ["H", 0.1667, 0.6667, 0.2506], ["H", 0.3333, 0.0, 0.2506], ["H", 0.1667, 0.1667, 0.2506], ["H", 0.3333, 0.5, 0.2506], ["H", 0.5, 0.8333, 0.2506], ["H", 0.5, 0.3333, 0.2506], ["H", 0.6667, 0.6667, 0.2506], ["H", 0.8333, 0.0, 0.2506], ["H", 0.6667, 0.1667, 0.2506], ["H", 0.8333, 0.5, 0.2506], ["H", 0.0, 0.8333, 0.2506], ["H", 0.0, 0.3333, 0.2506], ["O", 0.9828, 0.471, 0.6168], ["O", 0.1763, 0.3138, 0.6196], ["O", 0.539, 0.9634, 0.8758], ["O", 0.3176, 0.3184, 0.7642], ["O", 0.195, 0.0083, 0.915], ["Al", 0.0093, 0.8571, 0.6459], ["O", 0.5507, 0.6468, 0.6731], ["O", 0.8211, 0.8205, 0.663], ["O", 0.0106, 0.7147, 0.6678], ["O", 0.9763, 0.6107, 0.9216], ["O", 0.4631, 0.9995, 0.9617], ["Al", 0.1422, 0.6771, 0.9426], ["O", 0.9991, 0.9961, 0.618], ["O", 0.5234, 0.7554, 0.9162], ["Al", 0.5335, 0.4794, 0.6873], ["O", 0.0877, 0.3232, 0.8388], ["Al", 0.8602, 0.5541, 0.6805], ["Al", 0.2576, 0.4528, 0.8484], ["Al", 0.6149, 0.3537, 0.8879], ["O", 0.3161, 0.3772, 0.8746], ["Al", 0.0897, 0.3268, 0.691], ["O", 0.3873, 0.3439, 0.6665], ["O", 0.0087, 0.1248, 0.7536], ["O", 0.6353, 0.0098, 0.7667], ["O", 0.5663, 0.2443, 0.7629], ["O", 0.6619, 0.3423, 0.9647], ["O", 0.3402, 0.1626, 0.9636], ["O", 0.1331, 0.814, 0.6205], ["Al", 0.9826, 0.1403, 0.8481], ["Al", 0.3052, 0.9231, 0.7394], ["O", 0.1619, 0.4702, 0.7709], ["O", 0.1907, 0.2442, 0.7072], ["Al", 0.712, 0.8644, 0.9278], ["Al", 0.6665, 0.1865, 0.7817], ["O", 0.3254, 0.6253, 0.8737], ["Sc", 0.5079, 0.2553, 0.6441], ["Al", 0.0147, 0.3042, 0.7584], ["O", 0.8559, 0.828, 0.9157], ["O", 0.6603, 0.1817, 0.6559], ["Al", 0.1907, 0.1774, 0.7421], ["O", 0.612, 0.9413, 0.6715], ["O", 0.5262, 0.5307, 0.6195], ["O", 0.597, 0.8666, 0.8183], ["Al", 0.5861, 0.5433, 0.8424], ["Al", 0.6909, 0.8384, 0.6836], ["O", 0.8284, 0.6664, 0.9646], ["O", 0.4164, 0.676, 0.7725], ["O", 0.8622, 0.5193, 0.7176], ["O", 0.258, 0.061, 0.7298], ["Al", 0.4571, 0.6345, 0.9483], ["Al", 0.7441, 0.6452, 0.7837], ["Al", 0.2736, 0.1509, 0.6884], ["Al", 0.5037, 0.3589, 0.7545], ["Al", 0.3861, 0.4967, 0.784], ["O", 0.9112, 0.0174, 0.8206], ["Al", 0.2401, 0.6602, 0.7638], ["O", 0.017, 0.515, 0.9651], ["O", 0.8651, 0.2089, 0.9633], ["O", 0.9866, 0.2033, 0.6649], ["Al", 0.3023, 0.9816, 0.9418], ["O", 0.4208, 0.123, 0.679], ["O", 0.3024, 0.6402, 0.6204], ["Al", 0.5022, 0.8596, 0.7863], ["O", 0.3183, 0.6577, 0.9646], ["O", 0.1668, 0.8303, 0.9646], ["O", 0.5931, 0.6375, 0.8724], ["Al", 0.7137, 0.103, 0.8926], ["O", 0.7836, 0.0399, 0.9179], ["O", 0.5014, 0.9962, 0.6172], ["O", 0.4001, 0.5011, 0.822], ["O", 0.6621, 0.8494, 0.6194], ["Al", 0.7629, 0.8604, 0.8125], ["Al", 0.2489, 0.2113, 0.8939], ["Al", 0.8231, 0.3175, 0.6377], ["O", 0.6435, 0.8059, 0.9634], ["O", 0.1329, 0.0416, 0.6632], ["Al", 0.4055, 0.796, 0.8936], ["O", 0.2863, 0.807, 0.9189], ["Al", 0.9624, 0.6831, 0.7401], ["O", 0.913, 0.4366, 0.6664], ["O", 0.6883, 0.5115, 0.6662], ["O", 0.948, 0.8327, 0.73], ["Al", 0.6345, 0.0025, 0.7302], ["O", 0.5053, 0.5209, 0.9697], ["O", 0.7224, 0.6788, 0.8198], ["O", 0.9877, 0.0203, 0.9645], ["O", 0.4364, 0.2566, 0.9041], ["O", 0.6141, 0.4035, 0.8534], ["O", 0.0786, 0.0785, 0.8719], ["Sc", 0.826, 0.3926, 0.9373], ["O", 0.6171, 0.1264, 0.8158], ["Al", 0.8723, 0.9265, 0.7452], ["O", 0.8431, 0.2916, 0.7641], ["Al", 0.0748, 0.1471, 0.6421], ["O", 0.3404, 0.859, 0.774], ["Al", 0.0178, 0.1878, 0.9499], ["O", 0.5266, 0.4134, 0.7197], ["O", 0.3489, 0.1751, 0.6173], ["Al", 0.5569, 0.0775, 0.6862], ["Sc", 0.3388, 0.4972, 0.6444], ["O", 0.8029, 0.1107, 0.8603], ["O", 0.7728, 0.8257, 0.7751], ["O", 0.815, 0.1608, 0.6176], ["O", 0.7321, 0.9126, 0.7196], ["Al", 0.4343, 0.5555, 0.8907], ["Al", 0.6362, 0.0205, 0.8407], ["O", 0.4036, 0.4855, 0.9248], ["Al", 0.8329, 0.342, 0.727], ["O", 0.0029, 0.3468, 0.7213], ["Al", 0.6891, 0.663, 0.642], ["O", 0.4554, 0.9461, 0.7175], ["O", 0.198, 0.4966, 0.6718], ["Sc", 0.1101, 0.6103, 0.6477], ["O", 0.5644, 0.5175, 0.7753], ["O", 0.6946, 0.4871, 0.9175], ["O", 0.6879, 0.3452, 0.6166], ["O", 0.1633, 0.3347, 0.9669], ["O", 0.153, 0.7277, 0.7386], ["O", 0.7156, 0.2651, 0.9013], ["Al", 0.8435, 0.6615, 0.9277], ["O", 0.8342, 0.6892, 0.6184], ["Al", 0.65, 0.0074, 0.6357], ["Al", 0.0258, 0.9933, 0.907], ["Sc", 0.4881, 0.3617, 0.9421], ["O", 0.0942, 0.1827, 0.9178], ["O", 0.6995, 0.1732, 0.7129], ["O", 0.8794, 0.6172, 0.7723]]}, "structure_after_r2scan": {"lattice_angstrom": [[9.228, 5.328, 0.0], [-9.228, 5.328, 0.0], [0.0, 0.0, 46.971]], "sites_fractional": [["Si", 0.9983, 0.4948, 0.5823], ["Si", 0.1619, 0.8292, 0.5854], ["Si", 0.9989, 0.9956, 0.5824], ["Si", 0.1694, 0.3265, 0.5841], ["Si", 0.3284, 0.6605, 0.5856], ["Si", 0.3335, 0.1639, 0.5826], ["Si", 0.5094, 0.5051, 0.5842], ["Si", 0.6657, 0.8367, 0.5844], ["Si", 0.4973, 0.9983, 0.5832], ["Si", 0.6706, 0.3338, 0.5822], ["Si", 0.8361, 0.6691, 0.5833], ["Si", 0.8324, 0.1642, 0.5821], ["C", 0.1656, 0.6642, 0.5712], ["C", 0.3303, 0.9953, 0.5704], ["C", 0.1662, 0.1628, 0.5696], ["C", 0.3357, 0.4975, 0.5719], ["C", 0.4954, 0.8291, 0.5712], ["C", 0.5028, 0.3349, 0.5705], ["C", 0.6699, 0.6709, 0.5704], ["C", 0.8333, 0.999, 0.5699], ["C", 0.6661, 0.1649, 0.5693], ["C", 0.8349, 0.5011, 0.5697], ["C", 0.0007, 0.8318, 0.5696], ["C", 0.0026, 0.3298, 0.5703], ["Si", 0.1669, 0.6669, 0.5304], ["Si", 0.3322, 0.9983, 0.5301], ["Si", 0.1663, 0.166, 0.5296], ["Si", 0.3339, 0.4996, 0.5305], ["Si", 0.4985, 0.832, 0.5304], ["Si", 0.5006, 0.334, 0.53], ["Si", 0.6672, 0.6678, 0.5301], ["Si", 0.8331, 0.9996, 0.5297], ["Si", 0.6663, 0.1661, 0.5295], ["Si", 0.8336, 0.5006, 0.5296], ["Si", 0.0003, 0.833, 0.5297], ["Si", 0.0007, 0.3323, 0.5298], ["C", 0.1667, 0.5, 0.5165], ["C", 0.3333, 0.8333, 0.5165], ["C", 0.1667, 1.0, 0.5165], ["C", 0.3333, 0.3333, 0.5165], ["C", 0.5, 0.6667, 0.5165], ["C", 0.5, 0.1667, 0.5165], ["C", 0.6667, 0.5, 0.5165], ["C", 0.8333, 0.8333, 0.5165], ["C", 0.6667, 1.0, 0.5165], ["C", 0.8333, 0.3333, 0.5165], ["C", 0.0, 0.6667, 0.5165], ["C", 0.0, 0.1667, 0.5165], ["Si", 0.1667, 0.5, 0.4762], ["Si", 0.3333, 0.8333, 0.4762], ["Si", 0.1667, 1.0, 0.4762], ["Si", 0.3333, 0.3333, 0.4762], ["Si", 0.5, 0.6667, 0.4762], ["Si", 0.5, 0.1667, 0.4762], ["Si", 0.6667, 0.5, 0.4762], ["Si", 0.8333, 0.8333, 0.4762], ["Si", 0.6667, 1.0, 0.4762], ["Si", 0.8333, 0.3333, 0.4762], ["Si", 0.0, 0.6667, 0.4762], ["Si", 0.0, 0.1667, 0.4762], ["C", 0.1667, 0.6667, 0.4628], ["C", 0.3333, 0.0, 0.4628], ["C", 0.1667, 0.1667, 0.4628], ["C", 0.3333, 0.5, 0.4628], ["C", 0.5, 0.8333, 0.4628], ["C", 0.5, 0.3333, 0.4628], ["C", 0.6667, 0.6667, 0.4628], ["C", 0.8333, 0.0, 0.4628], ["C", 0.6667, 0.1667, 0.4628], ["C", 0.8333, 0.5, 0.4628], ["C", 0.0, 0.8333, 0.4628], ["C", 0.0, 0.3333, 0.4628], ["Si", 0.1667, 0.6667, 0.4226], ["Si", 0.3333, 0.0, 0.4226], ["Si", 0.1667, 0.1667, 0.4226], ["Si", 0.3333, 0.5, 0.4226], ["Si", 0.5, 0.8333, 0.4226], ["Si", 0.5, 0.3333, 0.4226], ["Si", 0.6667, 0.6667, 0.4226], ["Si", 0.8333, 0.0, 0.4226], ["Si", 0.6667, 0.1667, 0.4226], ["Si", 0.8333, 0.5, 0.4226], ["Si", 0.0, 0.8333, 0.4226], ["Si", 0.0, 0.3333, 0.4226], ["C", 1.0, 0.5, 0.4093], ["C", 0.1667, 0.8333, 0.4093], ["C", 0.0, 0.0, 0.4093], ["C", 0.1667, 0.3333, 0.4093], ["C", 0.3333, 0.6667, 0.4093], ["C", 0.3333, 0.1667, 0.4093], ["C", 0.5, 0.5, 0.4093], ["C", 0.6667, 0.8333, 0.4093], ["C", 0.5, 1.0, 0.4093], ["C", 0.6667, 0.3333, 0.4093], ["C", 0.8333, 0.6667, 0.4093], ["C", 0.8333, 0.1667, 0.4093], ["Si", 1.0, 0.5, 0.369], ["Si", 0.1667, 0.8333, 0.369], ["Si", 0.0, 0.0, 0.369], ["Si", 0.1667, 0.3333, 0.369], ["Si", 0.3333, 0.6667, 0.369], ["Si", 0.3333, 0.1667, 0.369], ["Si", 0.5, 0.5, 0.369], ["Si", 0.6667, 0.8333, 0.369], ["Si", 0.5, 1.0, 0.369], ["Si", 0.6667, 0.3333, 0.369], ["Si", 0.8333, 0.6667, 0.369], ["Si", 0.8333, 0.1667, 0.369], ["C", 0.1667, 0.6667, 0.3556], ["C", 0.3333, 0.0, 0.3556], ["C", 0.1667, 0.1667, 0.3556], ["C", 0.3333, 0.5, 0.3556], ["C", 0.5, 0.8333, 0.3556], ["C", 0.5, 0.3333, 0.3556], ["C", 0.6667, 0.6667, 0.3556], ["C", 0.8333, 0.0, 0.3556], ["C", 0.6667, 0.1667, 0.3556], ["C", 0.8333, 0.5, 0.3556], ["C", 0.0, 0.8333, 0.3556], ["C", 0.0, 0.3333, 0.3556], ["H", 0.1667, 0.6667, 0.3328], ["H", 0.3333, 0.0, 0.3328], ["H", 0.1667, 0.1667, 0.3328], ["H", 0.3333, 0.5, 0.3328], ["H", 0.5, 0.8333, 0.3328], ["H", 0.5, 0.3333, 0.3328], ["H", 0.6667, 0.6667, 0.3328], ["H", 0.8333, 0.0, 0.3328], ["H", 0.6667, 0.1667, 0.3328], ["H", 0.8333, 0.5, 0.3328], ["H", 0.0, 0.8333, 0.3328], ["H", 0.0, 0.3333, 0.3328], ["Si", 0.0036, 0.5014, 0.0006], ["Si", 0.1652, 0.8339, 0.0004], ["Si", 0.9971, 0.0022, 0.9991], ["Si", 0.1674, 0.3348, 0.001], ["Si", 0.3296, 0.6654, 0.0003], ["Si", 0.3315, 0.1653, 0.9994], ["Si", 0.5015, 0.5039, 0.004], ["Si", 0.6643, 0.8311, 0.9993], ["Si", 0.4932, 0.0002, 0.9965], ["Si", 0.6663, 0.3345, 0.0002], ["Si", 0.8322, 0.6662, 0.9989], ["Si", 0.8366, 0.175, 0.9986], ["C", 0.1666, 0.6689, 0.0137], ["C", 0.3313, 0.9999, 0.0132], ["C", 0.1663, 0.1661, 0.0133], ["C", 0.3323, 0.5019, 0.0146], ["C", 0.4983, 0.8348, 0.0116], ["C", 0.4989, 0.3328, 0.0135], ["C", 0.6702, 0.6705, 0.0144], ["C", 0.8297, 0.0019, 0.012], ["C", 0.6644, 0.1655, 0.0114], ["C", 0.8343, 0.5006, 0.0129], ["C", 0.9985, 0.8347, 0.0122], ["C", 0.0007, 0.3355, 0.0143], ["Si", 0.1668, 0.667, 0.0538], ["Si", 0.333, 0.9999, 0.0533], ["Si", 0.1666, 0.166, 0.0533], ["Si", 0.3325, 0.5003, 0.0542], ["Si", 0.4998, 0.8341, 0.0527], ["Si", 0.4995, 0.3324, 0.0537], ["Si", 0.6682, 0.6682, 0.054], ["Si", 0.8322, 0.0004, 0.0529], ["Si", 0.6662, 0.1657, 0.0526], ["Si", 0.8335, 0.5, 0.0533], ["Si", 0.9997, 0.8338, 0.053], ["Si", 0.9997, 0.3334, 0.0538], ["C", 0.1667, 0.5, 0.0669], ["C", 0.3333, 0.8333, 0.0669], ["C", 0.1667, 1.0, 0.0669], ["C", 0.3333, 0.3333, 0.0669], ["C", 0.5, 0.6667, 0.0669], ["C", 0.5, 0.1667, 0.0669], ["C", 0.6667, 0.5, 0.0669], ["C", 0.8333, 0.8333, 0.0669], ["C", 0.6667, 1.0, 0.0669], ["C", 0.8333, 0.3333, 0.0669], ["C", 0.0, 0.6667, 0.0669], ["C", 0.0, 0.1667, 0.0669], ["Si", 0.1667, 0.5, 0.1072], ["Si", 0.3333, 0.8333, 0.1072], ["Si", 0.1667, 1.0, 0.1072], ["Si", 0.3333, 0.3333, 0.1072], ["Si", 0.5, 0.6667, 0.1072], ["Si", 0.5, 0.1667, 0.1072], ["Si", 0.6667, 0.5, 0.1072], ["Si", 0.8333, 0.8333, 0.1072], ["Si", 0.6667, 1.0, 0.1072], ["Si", 0.8333, 0.3333, 0.1072], ["Si", 0.0, 0.6667, 0.1072], ["Si", 0.0, 0.1667, 0.1072], ["C", 0.1667, 0.6667, 0.1206], ["C", 0.3333, 0.0, 0.1206], ["C", 0.1667, 0.1667, 0.1206], ["C", 0.3333, 0.5, 0.1206], ["C", 0.5, 0.8333, 0.1206], ["C", 0.5, 0.3333, 0.1206], ["C", 0.6667, 0.6667, 0.1206], ["C", 0.8333, 0.0, 0.1206], ["C", 0.6667, 0.1667, 0.1206], ["C", 0.8333, 0.5, 0.1206], ["C", 0.0, 0.8333, 0.1206], ["C", 0.0, 0.3333, 0.1206], ["Si", 0.1667, 0.6667, 0.1608], ["Si", 0.3333, 0.0, 0.1608], ["Si", 0.1667, 0.1667, 0.1608], ["Si", 0.3333, 0.5, 0.1608], ["Si", 0.5, 0.8333, 0.1608], ["Si", 0.5, 0.3333, 0.1608], ["Si", 0.6667, 0.6667, 0.1608], ["Si", 0.8333, 0.0, 0.1608], ["Si", 0.6667, 0.1667, 0.1608], ["Si", 0.8333, 0.5, 0.1608], ["Si", 0.0, 0.8333, 0.1608], ["Si", 0.0, 0.3333, 0.1608], ["C", 1.0, 0.5, 0.1741], ["C", 0.1667, 0.8333, 0.1741], ["C", 0.0, 0.0, 0.1741], ["C", 0.1667, 0.3333, 0.1741], ["C", 0.3333, 0.6667, 0.1741], ["C", 0.3333, 0.1667, 0.1741], ["C", 0.5, 0.5, 0.1741], ["C", 0.6667, 0.8333, 0.1741], ["C", 0.5, 1.0, 0.1741], ["C", 0.6667, 0.3333, 0.1741], ["C", 0.8333, 0.6667, 0.1741], ["C", 0.8333, 0.1667, 0.1741], ["Si", 1.0, 0.5, 0.2144], ["Si", 0.1667, 0.8333, 0.2144], ["Si", 0.0, 0.0, 0.2144], ["Si", 0.1667, 0.3333, 0.2144], ["Si", 0.3333, 0.6667, 0.2144], ["Si", 0.3333, 0.1667, 0.2144], ["Si", 0.5, 0.5, 0.2144], ["Si", 0.6667, 0.8333, 0.2144], ["Si", 0.5, 1.0, 0.2144], ["Si", 0.6667, 0.3333, 0.2144], ["Si", 0.8333, 0.6667, 0.2144], ["Si", 0.8333, 0.1667, 0.2144], ["C", 0.1667, 0.6667, 0.2278], ["C", 0.3333, 0.0, 0.2278], ["C", 0.1667, 0.1667, 0.2278], ["C", 0.3333, 0.5, 0.2278], ["C", 0.5, 0.8333, 0.2278], ["C", 0.5, 0.3333, 0.2278], ["C", 0.6667, 0.6667, 0.2278], ["C", 0.8333, 0.0, 0.2278], ["C", 0.6667, 0.1667, 0.2278], ["C", 0.8333, 0.5, 0.2278], ["C", 0.0, 0.8333, 0.2278], ["C", 0.0, 0.3333, 0.2278], ["H", 0.1667, 0.6667, 0.2506], ["H", 0.3333, 0.0, 0.2506], ["H", 0.1667, 0.1667, 0.2506], ["H", 0.3333, 0.5, 0.2506], ["H", 0.5, 0.8333, 0.2506], ["H", 0.5, 0.3333, 0.2506], ["H", 0.6667, 0.6667, 0.2506], ["H", 0.8333, 0.0, 0.2506], ["H", 0.6667, 0.1667, 0.2506], ["H", 0.8333, 0.5, 0.2506], ["H", 0.0, 0.8333, 0.2506], ["H", 0.0, 0.3333, 0.2506], ["O", 0.9826, 0.4697, 0.617], ["O", 0.1795, 0.3095, 0.6196], ["O", 0.5502, 0.9542, 0.8758], ["O", 0.3379, 0.2984, 0.7648], ["O", 0.201, 0.0065, 0.9157], ["Al", 0.014, 0.8451, 0.6454], ["O", 0.5589, 0.6298, 0.6735], ["O", 0.8276, 0.8086, 0.6624], ["O", 0.0195, 0.7033, 0.6679], ["O", 0.982, 0.6079, 0.9219], ["O", 0.4662, 0.9985, 0.9621], ["Al", 0.1485, 0.675, 0.9428], ["O", 0.9998, 0.9899, 0.6175], ["O", 0.5311, 0.7492, 0.9161], ["Al", 0.544, 0.4601, 0.6869], ["O", 0.0988, 0.3129, 0.8383], ["Al", 0.8749, 0.5433, 0.6828], ["Al", 0.2686, 0.4415, 0.8481], ["Al", 0.6215, 0.3446, 0.8887], ["O", 0.3232, 0.3669, 0.8752], ["Al", 0.1035, 0.3107, 0.6924], ["O", 0.3977, 0.3275, 0.6654], ["O", 0.0257, 0.1033, 0.7539], ["O", 0.6503, 0.9922, 0.7677], ["O", 0.6078, 0.2454, 0.7619], ["O", 0.6657, 0.34, 0.965], ["O", 0.3425, 0.1609, 0.964], ["O", 0.1378, 0.812, 0.6202], ["Al", 0.9935, 0.1318, 0.8485], ["Al", 0.319, 0.8986, 0.7429], ["O", 0.1874, 0.4477, 0.7719], ["O", 0.207, 0.2229, 0.7084], ["Al", 0.7183, 0.8602, 0.9289], ["Al", 0.6879, 0.1718, 0.7828], ["O", 0.3355, 0.6169, 0.873], ["Sc", 0.499, 0.1989, 0.6411], ["Al", 0.0353, 0.2826, 0.7594], ["O", 0.861, 0.8233, 0.9162], ["O", 0.6706, 0.1717, 0.6578], ["Al", 0.2098, 0.1523, 0.7436], ["O", 0.6177, 0.9291, 0.6721], ["O", 0.5348, 0.5305, 0.6196], ["O", 0.6131, 0.8516, 0.8194], ["Al", 0.5948, 0.5288, 0.8425], ["Al", 0.6974, 0.8243, 0.6832], ["O", 0.829, 0.6618, 0.9646], ["O", 0.4374, 0.6572, 0.7727], ["O", 0.879, 0.5008, 0.7194], ["O", 0.2703, 0.0302, 0.7383], ["Al", 0.4592, 0.6295, 0.9483], ["Al", 0.7596, 0.6284, 0.7845], ["Al", 0.2863, 0.1499, 0.6845], ["Al", 0.5244, 0.3436, 0.7544], ["Al", 0.3996, 0.4748, 0.7839], ["O", 0.9224, 0.0047, 0.8217], ["Al", 0.2601, 0.6379, 0.7652], ["O", 0.0198, 0.5134, 0.9655], ["O", 0.8657, 0.2076, 0.9635], ["O", 0.0016, 0.1893, 0.6663], ["Al", 0.3081, 0.983, 0.9428], ["O", 0.4237, 0.1009, 0.6801], ["O", 0.3045, 0.6329, 0.6209], ["Al", 0.5204, 0.8388, 0.7872], ["O", 0.32, 0.6536, 0.9646], ["O", 0.1716, 0.8287, 0.9646], ["O", 0.6014, 0.6239, 0.8724], ["Al", 0.7234, 0.0974, 0.893], ["O", 0.7928, 0.0362, 0.9189], ["O", 0.5079, 0.0107, 0.6183], ["O", 0.4129, 0.4842, 0.8222], ["O", 0.6644, 0.8578, 0.6189], ["Al", 0.779, 0.8451, 0.8132], ["Al", 0.2551, 0.202, 0.8949], ["Al", 0.8263, 0.3156, 0.638], ["O", 0.6443, 0.8024, 0.9638], ["O", 0.1422, 0.0307, 0.6617], ["Al", 0.4117, 0.7875, 0.8935], ["O", 0.292, 0.7982, 0.9185], ["Al", 0.98, 0.664, 0.742], ["O", 0.9249, 0.4267, 0.6669], ["O", 0.7067, 0.5056, 0.6678], ["O", 0.9574, 0.806, 0.73], ["Al", 0.6498, 0.984, 0.7313], ["O", 0.5064, 0.517, 0.9697], ["O", 0.736, 0.6633, 0.8204], ["O", 0.9862, 0.0164, 0.9648], ["O", 0.4433, 0.2489, 0.9052], ["O", 0.6206, 0.3887, 0.8539], ["O", 0.0869, 0.0709, 0.8725], ["Sc", 0.8318, 0.3883, 0.9383], ["O", 0.6325, 0.1135, 0.8165], ["Al", 0.8875, 0.9055, 0.745], ["O", 0.8665, 0.2718, 0.7664], ["Al", 0.0835, 0.1384, 0.6412], ["O", 0.3559, 0.8339, 0.7766], ["Al", 0.0167, 0.1829, 0.9497], ["O", 0.5372, 0.3913, 0.7191], ["O", 0.3391, 0.1643, 0.6167], ["Al", 0.5668, 0.0649, 0.6889], ["Sc", 0.3481, 0.4894, 0.6444], ["O", 0.8155, 0.1028, 0.8612], ["O", 0.7905, 0.8102, 0.7756], ["O", 0.8201, 0.1619, 0.6178], ["O", 0.7449, 0.8935, 0.7196], ["Al", 0.4427, 0.5474, 0.8906], ["Al", 0.6504, 0.0069, 0.8413], ["O", 0.4074, 0.4801, 0.9248], ["Al", 0.8452, 0.323, 0.7301], ["O", 0.0177, 0.3294, 0.7228], ["Al", 0.6989, 0.6411, 0.6434], ["O", 0.4696, 0.9299, 0.7196], ["O", 0.2097, 0.4817, 0.673], ["Sc", 0.1172, 0.5988, 0.6482], ["O", 0.5814, 0.5005, 0.7754], ["O", 0.7, 0.4806, 0.9177], ["O", 0.6845, 0.3345, 0.6174], ["O", 0.1617, 0.3295, 0.9669], ["O", 0.169, 0.7032, 0.741], ["O", 0.7229, 0.2578, 0.902], ["Al", 0.8483, 0.6563, 0.9278], ["O", 0.8402, 0.6813, 0.6183], ["Al", 0.6572, 0.0066, 0.6366], ["Al", 0.0301, 0.9887, 0.9076], ["Sc", 0.4945, 0.3588, 0.9428], ["O", 0.0983, 0.1783, 0.9181], ["O", 0.7156, 0.1561, 0.7143], ["O", 0.8972, 0.6019, 0.7742]]}, "definitions": "The barrier for holes is the channel's valence edge less the insulator's, and that for electrons is the insulator's conduction edge less the channel's. By our own rule, the glass's valence edge passes over one filled level for every 20 anions, which in oxides usually puts it 0.2 to 0.7 eV under the highest, and with nitrogen can put it further. Its conduction edge passes over up to as many empty levels that are spread over fewer than ten atoms.", "run_times": ["r²SCAN and HSE06 on the channel's crystal (8 atoms): 8 s on 16 vCPUs (Intel Xeon).", "melt, quench and vibrations of the glass with PET-MAD, 6 runs (125 atoms): 1,288 to 2,532 s each on 4 vCPUs (AMD EPYC, Intel Xeon).", "r²SCAN relaxation of the glass in the DFT code, 6 runs (125 atoms): 91 to 264 s each on 16 vCPUs (AMD EPYC).", "levels of the glass in the DFT code, once with HSE06 and twice with dielectric-dependent PBE0, 6 runs (125 atoms): 146 to 462 s each on 16 vCPUs (AMD EPYC, Intel Xeon).", "melt and quench of the insulator on the channel with PET-MAD, 10 runs (295 atoms): 708 to 4,097 s each on 16 vCPUs (AMD EPYC, Intel Xeon).", "r²SCAN relaxation of the stack in the DFT code, 10 runs (391 atoms): 145 to 469 s each on 16 vCPUs (AMD EPYC, Intel Xeon)."]}